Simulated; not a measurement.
{"formula": "Sc2PtGe", "space_group": "P2_1/m", "property": "orbital make-up of the electronic states", "method": {"name": "r²SCAN, with Löwdin's projections of the states", "program": "our DFT code", "known_error": "In our tests on 61 crystals, our DFT code and VASP agreed within 0.05 eV on a centre and 1 point on a share nine times in ten, but another choice of orbitals often changes a share by 10 to 60% of itself, and typically moves a centre by 0.1 eV, or by 0.3 for an early metal's d and 0.7 for a metal's p."}, "notes": ["Our DFT code projects the states on free atoms' orbitals, made orthogonal by Löwdin's method, and our own script averages over energy, so counts and shares are approximate.", "A shell's centre is the mean energy of the middle 80% of its filled states, over all its element's atoms, and its marks are the means around their 10% and 90% points. Its count includes its share of the bonds, so a formally empty shell has one too.", "Energies are from the Fermi level, and states are counted down to −12 eV, or −17 for Sc 3d, Ge 4s and Ge 4p. A shell may have gaps between its marks, so its centre is a mean and needn't be a level. Weight in a distant band can pull a mark far out, and the centre too.", "Densities of states are of both spins, and are converged to about 5%, except beside narrow peaks and in dips. Those at the Fermi level are averaged over about 0.1 eV, so beside a steep edge they take in its tail.", "The rest of the states lies in shells that aren't named, such as most elements' outer s, or in no orbital, as between the atoms. Most metals' empty p shells aren't projected on, so their neighbours' counts and shares take in part of that weight.", "The d shell of Sc is wide enough to take in part of the neighbours' states, so its weight in the filled states and at the Fermi level can be too high.", "These states are calculated without spin–orbit coupling, which would split Pt 5d."], "structure": {"cell": {"a": 5.446, "b": 4.182, "c": 7.156, "beta": 110.39}, "sites": [["Sc", "2e", 0.2041, 0.25, 0.4401], ["Sc", "2e", 0.2291, 0.25, 0.9139], ["Pt", "2e", 0.6489, 0.25, 0.2922], ["Ge", "2e", 0.6855, 0.25, 0.7912]], "relaxed_in": "r²SCAN", "starting_structure": "a calculated one from the Open Quantum Materials Database"}, "values": {"filled_shells": {"Sc 3d": {"electrons_per_atom": 1.8, "centre_eV": -2.33, "lower_mark_eV": -5.5, "upper_mark_eV": -0.6}, "Pt 5d": {"electrons_per_atom": 8.9, "centre_eV": -3.88, "lower_mark_eV": -4.7, "upper_mark_eV": -2.6}, "Ge 4s": {"electrons_per_atom": 1.5, "centre_eV": -8.77, "lower_mark_eV": -9.8, "upper_mark_eV": -3.7}, "Ge 4p": {"electrons_per_atom": 3.4, "centre_eV": -2.66, "lower_mark_eV": -5.3, "upper_mark_eV": -0.7}}, "states_at_the_fermi_level_per_eV_per_atom": 0.12, "mean_states_per_eV_per_atom_in_ranges_from_the_fermi_level": {"−1.5 to 0 eV": 0.6, "−0.3 to 0 eV": 0.23, "0 to 0.3 eV": 0.2, "0 to 1.5 eV": 0.74}, "shares_at_the_fermi_level_percent": {"Sc 3d": 56, "Ge 4p": 20, "Pt 5d": 8, "Ge 4s": 1, "the rest": 15}, "states_at_the_fermi_level_per_eV_per_atom_of_its_element": {"Sc 3d": 0.14, "Pt 5d": 0.04, "Ge 4s": 0.004, "Ge 4p": 0.1}}, "ground_state": {"method": "r²SCAN", "program": "our DFT code", "energy_above_hull_meV_per_atom": 0, "magnetic_order": "none"}, "notes_on_the_results": {"notes": ["Within 1.5 eV of the Fermi level the density of states, per eV and atom and averaged over about 0.1 eV, is highest (0.97) at +1.20 eV. Within 1.5 eV of the Fermi level it is lowest (0.11) at +0.05 eV."]}, "run_times": {"this_property": ["Our DFT code, r²SCAN single point with density of states (8 atoms, 378 k-points, 2,080-point k-mesh for the density of states): 30 s on 16 vCPUs (AMD EPYC)."]}}